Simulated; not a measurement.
{"material": "amorphous SiO₂/largely crystalline HfO₂ with an oxide layer of 75% Ga and 25% W", "family": "dipole layers between amorphous silica and largely crystalline hafnia", "design": {"dopant": "W", "codopant": "Ga", "share": 75}, "added_cations_1e14_per_cm2": {"Ga": 5.44, "W": 1.81}, "method": "Learned potentials made this structure. NEP89 quenched the two films, and PET-MAD relaxed them, and then, with every mass set to 25 u, melted the middle of the stack at 5000 K, held it at 3200 K for 4.5 ps, cooled it to 1400 K in 9 ps and then to 100 K, and relaxed it. r²SCAN at 500 eV (PAW, Γ point, dipole correction) then relaxed it for up to 12 steps, towards 0.12 eV/Å. Atoms tagged 0 stayed where the potentials put them, and those tagged 2 moved as one body. The undoped stacks' and crystalline oxides' values were calculated beforehand in the DFT code, with the same PAW files. A threshold shift is the vacuum step of a blank, which is the same stack with a layer of HfO₂, less this stack's.", "check_against_measurements": "This method missed its check: for six elements, differences between mean shifts were 0.32 V off, where 0.25 was allowed and predicting no change gives 0.44. That supports a large change's direction, and not its size. The other quantities are unchecked. No measured shift was compared for Ga. No measured shift was compared for W.", "limits": "There is no silicon channel, gate metal or fixed charge, and the layer was put at the interface by hand. The potentials have no explicit long-range electrostatics. PET-MAD's energies favour large dipoles more than r²SCAN's do, so it probably exaggerates differences between layers. The slab's free faces can set its gap. The melt's height is fixed by an assumed volume for each oxide, which the added thickness mostly repeats.", "note": "This is one small glass. Its step scatters from glass to glass by 0.6 to 1.2 V, depending on the layer, so only the mean of many is a prediction. A state's shares are as the DFT code divides it among the atoms, and another division would give other shares.", "zero_of_the_shifts": "The blank only adds HfO₂ to HfO₂, which should shift nothing, yet its vacuum step lies 0.26 ± 0.05 V from that of the stack with no layer, for an unknown cause. So the zero of these shifts is unsure by about that much, and those from the blank were mostly more negative than the measured ones.", "threshold_shift_of_all_cells_V": {"mean": 0.185, "standard_error": 0.071, "cells": 127, "mean_from_the_stack_with_no_layer": 0.453}, "r2SCAN": {"vacuum_step_hafnia_less_silica_eV": -1.254, "slab_gap_eV": 3.2, "highest_filled_state_shares": {"Si": 0.0, "O": 0.94, "Hf": 0.03, "W": 0.0, "Ga": 0.02}, "lowest_empty_state_shares": {"Si": 0.01, "O": 0.41, "Hf": 0.02, "W": 0.53, "Ga": 0.04}, "threshold_shift_V": 0.006, "largest_force_left_eV_per_angstrom": 0.104, "dopants": {"Ga": {"effective_coordination_number": 3.95, "oxygen_bond_angstrom": 1.859, "share_of_its_oxygens_on_Si": 0.38, "share_of_its_oxygens_on_Hf": 0.43}, "W": {"effective_coordination_number": 4.05, "oxygen_bond_angstrom": 1.788, "share_of_its_oxygens_on_Si": 0.25, "share_of_its_oxygens_on_Hf": 0.25}}, "Si_O_Si_bridges": 43, "oxygens_on_one_Si": 10, "O_O_bonds": 0}, "structure_from_the_learned_potentials": {"cell_angstrom": [10.5, 10.5, 29.0], "elements": "Si O O O O O O Si O Si O O Si O Si Si O O O O O O O Si O Si Si Si O Si O O Si O Si O O O Si Si O O O O O O Si Si O O O O O O Si Si O O O O O Si Si O O O O Si O Si O Si Hf O O Hf O O Hf Hf Hf O O Hf O O Hf O O O O O O Hf Hf O O Hf O O O O O O O O Hf O O Hf O O Hf Hf O O Hf O O O O O O Hf O Hf O O O Hf O O O Hf Hf Hf Hf O O O O O Hf Hf O W O O Ga Ga O O O O Ga O O O O O Ga Ga W O O O Ga", "tags": "11101010101011101001100101010110001111101001011000011100110100110100000121111222111222112121221211121112111222122122121122212111121221212121222211111111111111111111111", "positions_angstrom": [[8.046, 3.315, 11.492], [0.104, 0.258, 10.255], [9.834, 0.166, 16.273], [4.388, 4.452, 6.074], [1.028, 4.286, 13.332], [7.135, 4.186, 6.006], [0.676, 2.006, 12.145], [8.097, 5.47, 6.382], [6.667, 2.479, 12.075], [2.338, 1.19, 5.818], [6.531, 1.319, 9.793], [5.652, 2.505, 7.451], [5.775, 7.517, 9.62], [7.109, 6.612, 9.784], [9.673, 3.114, 15.965], [0.326, 8.301, 8.443], [8.511, 8.145, 11.87], [5.387, 7.601, 8.051], [7.51, 8.94, 6.984], [7.235, 10.364, 12.11], [2.213, 1.984, 14.251], [2.685, 3.723, 7.786], [7.8, 0.941, 7.575], [0.081, 1.819, 10.658], [9.202, 10.196, 5.429], [6.355, 0.982, 11.354], [0.176, 9.542, 5.76], [0.937, 2.696, 13.599], [9.549, 5.746, 5.681], [3.497, 1.341, 11.138], [10.199, 6.166, 11.245], [5.148, 8.707, 5.789], [6.307, 1.23, 8.223], [0.181, 9.492, 7.375], [1.264, 9.698, 10.677], [5.167, 5.222, 12.703], [9.646, 8.095, 9.524], [4.633, 6.923, 10.645], [7.336, 5.194, 9.082], [5.132, 10.328, 6.046], [8.61, 4.138, 12.708], [1.743, 5.409, 5.846], [5.978, 4.854, 8.287], [3.632, 2.713, 11.991], [0.517, 6.892, 7.653], [3.414, 1.786, 9.56], [4.9, 6.734, 12.257], [0.481, 6.482, 6.079], [0.49, 7.967, 5.293], [2.345, 2.781, 5.36], [3.814, 0.568, 5.5], [6.33, 8.899, 10.274], [1.622, 8.805, 9.351], [9.03, 2.253, 10.783], [2.765, 4.144, 6.216], [6.256, 7.944, 6.721], [7.502, 4.144, 10.249], [6.081, 7.812, 12.636], [8.501, 5.274, 7.957], [4.844, 0.546, 11.573], [6.557, 0.323, 5.383], [7.849, 10.387, 6.314], [7.058, 8.778, 11.744], [0.594, 8.639, 11.716], [1.267, 0.123, 5.188], [0.948, 2.59, 9.497], [5.297, 0.058, 7.671], [2.272, 2.344, 8.531], [1.971, 1.234, 7.401], [5.749, 4.013, 6.897], [7.004, 6.656, 6.102], [9.864, 7.718, 11.109], [10.02, 2.244, 23.376], [4.693, 0.633, 19.603], [7.717, 2.121, 18.458], [0.604, 5.732, 19.661], [9.984, 0.586, 19.378], [3.623, 3.993, 23.803], [2.18, 7.491, 22.281], [4.771, 5.741, 23.369], [3.321, 4.123, 18.273], [7.113, 0.424, 20.207], [4.656, 7.583, 19.856], [10.019, 5.743, 23.385], [6.02, 5.742, 21.784], [6.062, 0.491, 23.751], [0.656, 2.286, 19.613], [1.918, 4.031, 20.098], [8.871, 7.494, 23.812], [1.863, 9.325, 17.949], [8.874, 0.5, 23.811], [9.749, 5.81, 17.988], [8.872, 3.992, 23.807], [4.769, 9.239, 23.375], [0.52, 9.198, 19.695], [0.77, 9.236, 21.8], [7.243, 5.694, 18.306], [8.455, 4.022, 18.45], [7.219, 3.996, 20.146], [0.814, 3.995, 23.75], [7.153, 7.54, 20.146], [3.396, 7.365, 16.121], [9.804, 8.923, 18.055], [3.298, 9.24, 21.987], [1.951, 7.608, 20.03], [1.9, 0.383, 20.134], [3.304, 7.427, 18.368], [8.55, 2.244, 21.988], [0.814, 0.493, 23.75], [7.436, 7.493, 22.278], [10.154, 2.378, 14.628], [3.622, 7.491, 23.802], [10.021, 9.243, 23.387], [5.769, 5.705, 19.696], [8.549, 9.245, 22.0], [3.294, 5.742, 21.986], [8.6, 0.296, 17.823], [0.777, 2.242, 21.794], [4.691, 3.942, 19.889], [4.58, 9.244, 17.879], [0.768, 5.746, 21.798], [3.301, 2.24, 21.993], [6.063, 3.998, 23.75], [6.022, 2.271, 19.638], [3.623, 0.489, 23.806], [5.91, 9.308, 19.676], [4.841, 9.338, 14.87], [5.186, 2.765, 14.69], [2.24, 2.21, 18.336], [7.437, 0.494, 22.283], [2.014, 5.804, 18.228], [8.548, 5.744, 21.997], [6.062, 7.488, 23.746], [8.426, 7.429, 18.539], [7.434, 3.995, 22.278], [3.132, 0.432, 18.415], [4.769, 2.242, 23.382], [3.81, 0.879, 16.502], [6.023, 2.248, 21.799], [7.283, 9.204, 18.146], [0.813, 7.494, 23.759], [6.023, 9.238, 21.793], [2.185, 3.991, 22.277], [2.186, 0.49, 22.279], [8.042, 3.459, 16.16], [9.821, 6.392, 15.832], [8.324, 7.192, 16.342], [3.052, 3.896, 16.373], [6.37, 2.561, 16.211], [0.587, 9.391, 16.47], [1.947, 9.38, 14.935], [0.643, 7.536, 16.131], [9.927, 3.955, 19.816], [2.456, 0.083, 11.326], [3.433, 2.422, 15.475], [6.824, 0.729, 16.365], [9.65, 6.492, 14.064], [9.891, 7.423, 20.016], [3.593, 7.345, 13.146], [10.05, 2.706, 17.506], [10.097, 5.208, 12.754], [5.008, 3.43, 12.946], [3.371, 8.349, 14.693], [10.32, 4.621, 15.808], [4.508, 5.828, 18.094], [5.339, 2.919, 17.712], [5.312, 10.24, 16.436]]}, "structure_after_r2SCAN": {"cell_angstrom": [10.5, 10.5, 29.0], "elements": "Si O O O O O O Si O Si O O Si O Si Si O O O O O O O Si O Si Si Si O Si O O Si O Si O O O Si Si O O O O O O Si Si O O O O O O Si Si O O O O O Si Si O O O O Si O Si O Si Hf O O Hf O O Hf Hf Hf O O Hf O O Hf O O O O O O Hf Hf O O Hf O O O O O O O O Hf O O Hf O O Hf Hf O O Hf O O O O O O Hf O Hf O O O Hf O O O Hf Hf Hf Hf O O O O O Hf Hf O W O O Ga Ga O O O O Ga O O O O O Ga Ga W O O O Ga", "tags": "11101010101011101001100101010110001111101001011000011100110100110100000121111222111222112121221211121112111222122122121122212111121221212121222211111111111111111111111", "positions_angstrom": [[8.083, 3.327, 11.464], [0.141, 0.269, 10.214], [9.827, 0.379, 16.161], [4.388, 4.452, 6.074], [1.108, 4.344, 13.193], [7.135, 4.186, 6.006], [0.724, 2.024, 12.077], [8.097, 5.47, 6.382], [6.698, 2.514, 12.055], [2.338, 1.19, 5.818], [6.52, 1.328, 9.792], [5.652, 2.505, 7.451], [5.792, 7.549, 9.607], [7.105, 6.614, 9.788], [9.722, 3.256, 15.829], [0.326, 8.301, 8.443], [8.517, 8.173, 11.854], [5.387, 7.601, 8.051], [7.51, 8.94, 6.984], [7.247, 10.397, 12.108], [2.264, 2.05, 14.157], [2.685, 3.723, 7.786], [7.8, 0.941, 7.575], [0.094, 1.826, 10.615], [9.202, 10.196, 5.429], [6.367, 1.016, 11.358], [0.176, 9.542, 5.76], [0.996, 2.762, 13.499], [9.549, 5.746, 5.681], [3.51, 1.351, 11.122], [10.199, 6.197, 11.137], [5.148, 8.707, 5.789], [6.307, 1.23, 8.223], [0.181, 9.492, 7.375], [1.286, 9.703, 10.656], [5.162, 5.3, 12.635], [9.628, 8.155, 9.503], [4.62, 6.996, 10.602], [7.336, 5.202, 9.078], [5.132, 10.328, 6.046], [8.678, 4.168, 12.653], [1.743, 5.409, 5.846], [5.978, 4.854, 8.287], [3.661, 2.759, 11.915], [0.517, 6.892, 7.653], [3.412, 1.769, 9.542], [4.881, 6.81, 12.206], [0.481, 6.482, 6.079], [0.49, 7.967, 5.293], [2.345, 2.781, 5.36], [3.814, 0.568, 5.5], [6.371, 8.931, 10.24], [1.632, 8.786, 9.342], [9.04, 2.236, 10.766], [2.765, 4.144, 6.216], [6.256, 7.944, 6.721], [7.509, 4.136, 10.225], [6.077, 7.863, 12.604], [8.501, 5.274, 7.957], [4.859, 0.575, 11.594], [6.557, 0.323, 5.383], [7.849, 10.387, 6.314], [7.072, 8.817, 11.723], [0.59, 8.663, 11.693], [1.267, 0.123, 5.188], [0.938, 2.612, 9.458], [5.297, 0.058, 7.671], [2.272, 2.344, 8.531], [1.971, 1.234, 7.401], [5.749, 4.013, 6.897], [7.004, 6.656, 6.102], [9.859, 7.752, 11.074], [10.027, 2.423, 23.184], [4.708, 0.808, 19.412], [7.734, 2.308, 18.291], [0.61, 5.912, 19.476], [9.987, 0.765, 19.214], [3.63, 4.172, 23.611], [2.187, 7.671, 22.089], [4.778, 5.92, 23.177], [3.332, 4.308, 18.087], [7.139, 0.581, 19.994], [4.655, 7.757, 19.694], [10.026, 5.922, 23.193], [6.027, 5.921, 21.592], [6.069, 0.67, 23.559], [0.654, 2.476, 19.41], [1.922, 4.208, 19.907], [8.878, 7.674, 23.62], [1.846, 9.517, 17.763], [8.881, 0.679, 23.619], [9.764, 5.982, 17.8], [8.879, 4.171, 23.615], [4.776, 9.418, 23.183], [0.513, 9.384, 19.515], [0.777, 9.416, 21.608], [7.247, 5.866, 18.114], [8.468, 4.207, 18.28], [7.225, 4.182, 19.955], [0.82, 4.174, 23.558], [7.159, 7.709, 19.956], [3.385, 7.533, 15.981], [9.785, 9.106, 17.882], [3.305, 9.419, 21.795], [1.948, 7.795, 19.841], [1.906, 0.556, 19.948], [3.306, 7.604, 18.203], [8.557, 2.424, 21.796], [0.821, 0.672, 23.558], [7.443, 7.673, 22.086], [10.214, 2.487, 14.52], [3.629, 7.67, 23.61], [10.028, 9.422, 23.195], [5.775, 5.881, 19.51], [8.556, 9.425, 21.808], [3.301, 5.921, 21.794], [8.564, 0.459, 17.685], [0.784, 2.422, 21.602], [4.696, 4.115, 19.714], [4.569, 9.402, 17.714], [0.775, 5.925, 21.606], [3.308, 2.42, 21.801], [6.07, 4.177, 23.558], [6.025, 2.45, 19.453], [3.63, 0.669, 23.614], [5.908, 9.473, 19.494], [4.812, 9.505, 14.712], [5.227, 2.885, 14.572], [2.262, 2.388, 18.161], [7.444, 0.674, 22.091], [2.021, 5.981, 18.048], [8.555, 5.924, 21.805], [6.069, 7.667, 23.554], [8.426, 7.598, 18.349], [7.44, 4.174, 22.086], [3.13, 0.606, 18.248], [4.776, 2.421, 23.19], [3.834, 1.045, 16.359], [6.03, 2.427, 21.607], [7.263, 9.344, 17.956], [0.82, 7.673, 23.567], [6.03, 9.417, 21.601], [2.192, 4.17, 22.085], [2.193, 0.67, 22.087], [8.087, 3.575, 15.998], [9.844, 6.546, 15.668], [8.343, 7.348, 16.141], [3.062, 4.086, 16.187], [6.41, 2.714, 16.068], [0.554, 9.572, 16.296], [1.922, 9.533, 14.757], [0.647, 7.715, 15.984], [9.927, 4.149, 19.655], [2.486, 0.074, 11.312], [3.477, 2.586, 15.348], [6.822, 0.879, 16.248], [9.715, 6.605, 13.894], [9.887, 7.596, 19.828], [3.564, 7.443, 13.044], [10.102, 2.904, 17.384], [10.158, 5.251, 12.653], [5.029, 3.512, 12.835], [3.346, 8.504, 14.547], [10.331, 4.768, 15.636], [4.513, 6.01, 17.922], [5.359, 3.11, 17.542], [5.311, 10.39, 16.279]]}, "run_times": ["melt and quench of 2 cells with the learned potential PET-MAD, 64 runs (167 atoms): 2,090 to 6,713 s each on 4 vCPUs (AMD EPYC, Intel Xeon).", "r²SCAN relaxation, 127 runs (167 atoms): 114 to 1,337 s each on 16 vCPUs (AMD EPYC, Intel Xeon).", "HSE06 single point, 4 runs (167 atoms): 432 to 1,443 s each on 16 vCPUs (AMD EPYC, Intel Xeon)."]}